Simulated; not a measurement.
{"formula": "Sr2CrSbO6", "space_group": "C2/m", "property": "effective masses", "method": {"name": "r²SCAN+U without spin–orbit coupling or phonons, as the bare bands' conductivity masses, averaged over each edge's carriers at 300 K", "program": "The DFT code and BoltzTraP2 26.3.1"}, "notes": ["A carrier's mass is the harmonic mean over directions.", "The distance to the next band is the least at one k-point, among the states within 0.1 eV of the edge.", "The masses are averaged over magnetic domains.", "The moments are held in their order, which a real crystal may have lost at 300 K. Another order, even of nearly the same energy, can halve or double a heavy mass.", "These masses can depend strongly on the U, and with the same U two codes differed by a quarter in one of our tests. Real carriers in such a crystal may hop as small polarons, which are left out.", "The remaining notes are on the crystal's structure and ground state.", "In our tests on oxides, the gap in r²SCAN with a U missed measured ones by 0.5 eV on average, and was about as often too wide as too narrow.", "r²SCAN+U can choose the wrong magnetic order, or give one to a crystal that really has none."], "caution": "Some of these results are doubtful; see the notes after them.", "values": {"electron_mass_mₑ": 0.73, "electron_masses_by_direction_mₑ": {"at 9° from the normal to the bc plane": 0.68, "along b": 0.74, "at 9° from c": 0.76}, "electron_density_of_states_mass_mₑ": 0.72, "effective_density_of_conduction_states_at_300_K_per_cm3": 1.5e+19, "distance_to_the_next_conduction_band_of_its_spin_eV": 0.31, "hole_mass_mₑ": 3.4, "hole_masses_by_direction_mₑ": {"at 5° from the normal to the bc plane": 2.2, "at 5° from c": 4.5, "along b": 4.5}, "hole_density_of_states_mass_mₑ": 4.4, "effective_density_of_valence_states_at_300_K_per_cm3": 2.3e+20, "distance_to_the_next_valence_band_of_its_spin_eV": 0.19}, "structure": {"cell": {"a": 9.649, "b": 5.565, "c": 5.608, "beta": 125.55}, "sites": [["Sr", "4i", 0.2503, 0, 0.7478], ["Cr", "2a", 0, 0, 0], ["Sb", "2d", 0, 0.5, 0.5], ["O", "4i", 0.2514, 0, 0.1993], ["O", "8j", 0.0274, 0.251, 0.2792]], "relaxed_in": "r²SCAN+U (U = 1 eV on Cr)", "starting_structure": "a calculated one from the Materials Project"}, "ground_state": {"method": "r²SCAN+U", "program": "dft", "energy_above_hull_meV_per_atom": 0, "magnetic_order": "antiferromagnetic"}, "notes_on_the_results": {"notes": ["The magnetic cell is twice as large as the crystal's primitive cell. That folds the bands, so the next band can be the same one, brought from another wavevector."], "on_the_method": {"known_error": "We have no test on magnets or on bands as narrow as its holes', whose masses depend strongly on the functional and the U, and whose real carriers often hop as small polarons."}}, "run_times": {"this_property": ["r²SCAN+U single point with band energies, 5 runs (20 atoms, 192 k-points, spin-polarised): from 76 s (bands at 263 k-points) to 2.8 min (bands at 320 k-points) on 16 vCPUs, summing to 9.1 min.", "BoltzTraP2, band interpolation and Boltzmann transport (20 atoms, 10 bands, 632 irreducible k-points): 9 s on 4 vCPUs (Intel Xeon).", "Together these used 2.4 vCPU-hours."]}}